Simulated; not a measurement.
{"formula": "K2NaGaP2", "space_group": "Ibam", "property": "effective masses", "method": {"name": "r²SCAN+rVV10 without spin–orbit coupling or phonons, as the bare bands' conductivity masses, averaged over each edge's carriers at 300 K", "program": "The DFT code and BoltzTraP2 26.3.1", "known_error": "In our tests against HSE06 with spin–orbit coupling, r²SCAN's mean masses were 8% off for the electrons of 12 semiconductors and 13% off for the holes of nine, which were mostly too light."}, "notes": ["A carrier's mass is the harmonic mean over directions.", "The distance to the next band is the least at one k-point, among the states within 0.1 eV of the edge.", "Coordinates of k are in the reciprocal axes of the conventional cell.", "The remaining notes are on the crystal's structure and ground state.", "The gap in r²SCAN+rVV10 is typically 20 to 30% too narrow, by our tests."], "caution": "Some of these results are doubtful; see the notes after them.", "values": {"electron_mass_mₑ": 0.75, "electron_masses_by_direction_mₑ": {"along c": 0.55, "along a": 0.92, "along b": 0.92}, "electron_density_of_states_mass_mₑ": 1.2, "effective_density_of_conduction_states_at_300_K_per_cm3": 3.2e+19, "conduction_bottom_at": "near k = (0, 1, 0.32)", "distance_to_the_next_conduction_band_eV": 0.99, "hole_mass_mₑ": 1.9, "hole_masses_by_direction_mₑ": {"along a": 1.1, "along c": 1.7, "along b": 14}, "hole_density_of_states_mass_mₑ": 5.8, "effective_density_of_valence_states_at_300_K_per_cm3": 3.5e+20, "valence_top_at": "Γ", "distance_to_the_next_valence_band_eV": 0.02}, "structure": {"cell": {"a": 6.54, "b": 14.387, "c": 6.35}, "sites": [["K", "8j", 0.2407, 0.1741, 0], ["Na", "4a", 0, 0, 0.25], ["Ga", "4b", 0.5, 0, 0.25], ["P", "8j", 0.2, 0.4075, 0]], "relaxed_in": "r²SCAN+rVV10", "starting_structure": "a measured one from the Crystallography Open Database"}, "ground_state": {"method": "r²SCAN+rVV10", "program": "dft", "energy_above_hull_meV_per_atom": 0, "magnetic_order": "none"}, "notes_on_the_results": {"notes": ["HSE06 puts the conduction bottom at Γ, so the electrons' masses may differ from these."]}, "run_times": {"this_property": ["r²SCAN+rVV10 single point with band energies, 6 runs (12 atoms, 32 k-points): from 8 s (bands at 40 k-points) to 21 s (bands at 320 k-points) on 16 vCPUs (AMD EPYC), summing to 1.7 min.", "r²SCAN+rVV10 single point with band energies (12 atoms, 32 k-points, bands at 2 k-points): 9 s on 4 vCPUs (AMD EPYC).", "BoltzTraP2, band interpolation and Boltzmann transport (12 atoms, 6 bands, 773 irreducible k-points): 28 s on 4 vCPUs (AMD EPYC).", "Together these used 30 vCPU-minutes."]}}